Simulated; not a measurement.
{"formula": "Hf4CoAuP2", "space_group": "Pm", "property": "electric field gradients and quadrupole couplings", "method": {"name": "r²SCAN", "program": "dft", "known_error": "These runs use the DFT code's usual PAW data, as the ground state did."}, "notes": ["The gradients are for atoms at rest. Vzz is the tensor's principal value of largest size. A coupling is the size of eQVzz/h, for the isotope's tabulated quadrupole moment Q (Stone, IAEA, INDC(NDS)-0833, 2021). A site's number counts its element's sites in the structure's order.", "Spin–orbit coupling is left out, which can move the gradients at and beside Hf and Au. In our tests it moved some heavy elements' by next to nothing, and Bi's in Bi₂Se₃ by over half.", "The gradients are those of the magnetic state, whose order, uneven filling of the orbitals or slight distortion can give a site a gradient or an asymmetry that the structure's symmetry forbids. Where it makes a site's atoms differ, the largest is given. An NQR line leaves out the hyperfine field of that order, which would split it.", "The remaining notes are on the crystal's structure and ground state.", "r²SCAN puts the magnetic metals Cr, Fe and Co too low in energy beside many of their compounds, so one that has been made can seem unstable, most of all where that element is among its competing phases."], "caution": "Some of these results are doubtful; see the notes after them.", "structure": {"cell": {"a": 5.244, "b": 3.617, "c": 7.69, "beta": 109.39}, "sites": [["Hf", "1a", 0, 0, 0], ["Hf", "1a", 0.494, 0, 0.4522], ["Hf", "1b", 0.0562, 0.5, 0.6045], ["Hf", "1b", 0.5645, 0.5, 0.1331], ["Co", "1a", 0.9226, 0, 0.3482], ["Au", "1b", 0.6463, 0.5, 0.7542], ["P", "1a", 0.3839, 0, 0.8582], ["P", "1b", 0.1348, 0.5, 0.2623]], "relaxed_in": "r²SCAN", "starting_structure": "a calculated one from the Open Quantum Materials Database"}, "values": {"sites": {"Hf1": {"Vzz_1e21_V_per_m2": 6.65, "asymmetry": 0.22, "isotope": "177Hf", "quadrupole_coupling_size_MHz": 542, "highest_NQR_line_MHz": 116}, "Hf2": {"Vzz_1e21_V_per_m2": -14.5, "asymmetry": 0.57, "isotope": "177Hf", "quadrupole_coupling_size_MHz": 1181, "highest_NQR_line_MHz": 244}, "Hf3": {"Vzz_1e21_V_per_m2": 4.49, "asymmetry": 0.34, "isotope": "177Hf", "quadrupole_coupling_size_MHz": 366, "highest_NQR_line_MHz": 77.5}, "Hf4": {"Vzz_1e21_V_per_m2": -9.05, "asymmetry": 0.8, "isotope": "177Hf", "quadrupole_coupling_size_MHz": 738, "highest_NQR_line_MHz": 147}, "Co": {"Vzz_1e21_V_per_m2": -5.27, "asymmetry": 0.09, "isotope": "59Co", "quadrupole_coupling_size_MHz": 53.5, "highest_NQR_line_MHz": 11.4}, "Au": {"Vzz_1e21_V_per_m2": 28.2, "asymmetry": 0.93, "Vzz_axis": "along b", "isotope": "197Au", "quadrupole_coupling_size_MHz": 373, "highest_NQR_line_MHz": 212}, "P1": {"Vzz_1e21_V_per_m2": 2.29, "asymmetry": 0.54}, "P2": {"Vzz_1e21_V_per_m2": 1.66, "asymmetry": 0.23}}}, "ground_state": {"method": "r²SCAN", "program": "dft", "energy_above_hull_meV_per_atom": 89, "magnetic_order": "antiferromagnetic", "kind_of_order_is_decided_in_this_method": false}, "notes_on_the_results": {"notes": ["By Löwdin's projections in the DFT code, Au's d orbitals hold 9.42 electrons, and dxy + dx²−y² − (dxz + dyz)/2 − dz² is −0.04, with z along the axis of Vzz. These counts move charge from anions to cations, so they compare only between sites with like neighbours, and to about 0.03 electron. A positive imbalance makes Vzz more positive, but uneven p orbitals, which aren't counted, often outweigh it.", "The gradient at Au is less sure than the known error says. Those of linear gold(I) were 11 to 38% too small, and those of square-planar gold(III) up to 1.9 mm/s off, most of all where the measured one is near zero.", "At Hf1, Hf2, Hf3, Hf4, Co, P1 and P2, a coarser mesh of k-points may change the gradient by up to a quarter, or by 0.04 × 10²¹ V/m² where it is small.", "Where the asymmetry is near 1, Vzz's sign and axis say little.", "The remaining notes are on the crystal's structure and ground state.", "The magnetic order is undecided, since the lowest states are too close to rank with confidence. DFT often gives a metal weak moments that the real one lacks, so this one's may not be real."]}, "run_times": {"this_property": ["r²SCAN single point with electric field gradients (16 atoms, 700 k-points, spin-polarised): 8.2 min on 16 vCPUs (Intel Xeon).", "r²SCAN single point with electric field gradients on a coarser k-mesh as a check (16 atoms, 384 k-points, spin-polarised): 7.2 min on 16 vCPUs (Intel Xeon).", "r²SCAN single point (16 atoms, 320 k-points, spin-polarised): 3.0 min on 16 vCPUs (AMD EPYC).", "Together these used 4.9 vCPU-hours."]}}